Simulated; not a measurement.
{"formula": "Ni(BF4)F", "space_group": "C2/c", "property": "effective masses", "method": {"name": "r²SCAN+U without spin–orbit coupling or phonons, as the bare bands' conductivity masses, averaged over each edge's carriers at 300 K", "program": "The DFT code and BoltzTraP2 26.3.1"}, "notes": ["A carrier's mass is the harmonic mean over directions.", "The distance to the next band is the least at one k-point, among the states within 0.1 eV of the edge.", "The moments are held in their order, which a real crystal may have lost at 300 K. Another order, even of nearly the same energy, can halve or double a heavy mass.", "Values are capped at 50 mₑ. A heavier mass is only rough, and the interpolation's noise can make it far too light.", "These masses can depend strongly on the U, and with the same U two codes differed by a quarter in one of our tests. Real carriers in such a crystal may hop as small polarons, which are left out.", "Coordinates of k are in the reciprocal axes of the conventional cell.", "The remaining notes are on the crystal's structure and ground state.", "In our tests on five chlorides and bromides, the gap in r²SCAN with a U was up to 1.5 eV too narrow. We have tested no fluoride, whose gap may be several eV too narrow.", "r²SCAN+U can choose the wrong magnetic order, or give one to a crystal that really has none."], "caution": "Some of these results are doubtful; see the notes after them.", "values": {"electron_mass_mₑ": "over 50", "electron_masses_by_direction_mₑ": {"along b": 41, "along a": 43, "normal to the ab plane": "over 50"}, "electron_density_of_states_mass_mₑ": 30, "effective_density_of_conduction_states_at_300_K_per_cm3": 4.2e+21, "conduction_bottom_at": "zone-boundary point k = (0, 1, 0)", "distance_to_the_next_conduction_band_of_its_spin_eV": 0.38, "hole_mass_mₑ": 4.3, "hole_masses_by_direction_mₑ": {"along c": 1.5, "along b": "over 50", "normal to the bc plane": "over 50"}, "hole_density_of_states_mass_mₑ": 16, "effective_density_of_valence_states_at_300_K_per_cm3": 1.6e+21, "valence_top_at": "Γ", "distance_to_the_next_valence_band_of_its_spin_eV": 0.01}, "structure": {"cell": {"a": 7.348, "b": 7.046, "c": 7.194, "beta": 119.56}, "sites": [["Ni", "4a", 0, 0, 0], ["B", "4e", 0, 0.3945, 0.25], ["F", "4e", 0, 0.9109, 0.25], ["F", "8f", 0.0101, 0.2806, 0.4151], ["F", "8f", 0.177, 0.4895, 0.8315]], "relaxed_in": "r²SCAN+U (U = 2.4 eV on Ni)", "starting_structure": "a calculated one from the Alexandria database"}, "ground_state": {"method": "r²SCAN+U", "program": "dft", "energy_above_hull_meV_per_atom": 0, "magnetic_order": "antiferromagnetic"}, "notes_on_the_results": {"notes": ["Electrons, whose edge lies at the zone-boundary point k = (0, 1, 0): 41.1 mₑ along b, 42.8 along a and 4000 normal to the ab plane, with a harmonic mean of 63. Their density-of-states mass, with all bands and valleys, is 30.5 mₑ. At the edge's own wavevector, the next band of its spin lies 0.55 eV higher. Among the states within 0.1 eV of the edge, that vertical distance falls to about 0.38 eV.", "The valence band comes within 0.02 eV of its top at the zone-boundary point k = (0, 1, 0) too.", "Holes, whose edge lies at Γ: 1.46 mₑ along c, 79 along b and 140 normal to the bc plane, with a harmonic mean of 4.26. Their band comes within 0.02 eV of that edge at the zone-boundary point k = (0, 1, 0), where the gap counts as direct. Their density-of-states mass, with all bands and valleys, is 16.1 mₑ. At the edge's own wavevector, the next band of its spin lies 0.08 eV lower. Among the states within 0.1 eV of the edge, that vertical distance falls to about 0.01 eV."], "on_the_method": {"known_error": "We have no test on magnets or on bands as narrow as its electrons' and holes', whose masses depend strongly on the functional and the U, and whose real carriers often hop as small polarons."}}, "run_times": {"this_property": ["r²SCAN+U single point with band energies, 5 runs (14 atoms, 243 k-points, spin-polarised): from 20 s (bands at 1 k-point) to 40 s (bands at 320 k-points) on 16 vCPUs (AMD EPYC), summing to 2.5 min.", "BoltzTraP2, band interpolation and Boltzmann transport (14 atoms, 8 bands, 444 irreducible k-points): 6 s on 4 vCPUs (Intel Xeon).", "Together these used 41 vCPU-minutes."]}}